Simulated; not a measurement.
{"formula": "LaAg2Ga2", "space_group": "P4/nmm", "property": "plasma frequency and Fermi velocity", "method": {"name": "r²SCAN", "program": "The DFT code and BoltzTraP2 26.3.1", "known_error": "In our tests on 28 metals, its plasma frequencies missed the measured ones by 13% in the median and were mostly too high, most of all in the magnets Fe and FeSn, at 1.7 and 2.6 times the measured."}, "notes": ["BoltzTraP2 interpolated the bands from 1560 irreducible k-points. The sums over the Fermi surface are at 300 K, without spin–orbit coupling. The plasma frequency is Drude's, unscreened. All electrons are taken to have one mean free path λ, which isn't calculated. Correlations that make electrons heavier are left out."], "caution": "The crystal's structure or ground state is in some doubt; see the notes after the results.", "values": {"plasma_frequency_eV": 4.97, "rms_fermi_velocity_1e5_m_per_s": 5.77, "resistivity_times_mean_free_path_1e-16_ohm_m2": 12.5, "lowest_plasma_frequency_eV": 4.34, "highest_plasma_frequency_eV": 5.26, "resistivity_times_mean_free_path_along_best_axis_1e-16_ohm_m2": 11.0, "resistivity_times_mean_free_path_along_worst_axis_1e-16_ohm_m2": 17.2}, "structure": {"origin_choice": 2, "cell": {"a": 4.434, "c": 10.764}, "sites": [["La", "2c", 0.25, 0.25, 0.2519], ["Ag", "2a", 0.75, 0.25, 0], ["Ag", "2c", 0.25, 0.25, 0.6305], ["Ga", "2b", 0.75, 0.25, 0.5], ["Ga", "2c", 0.25, 0.25, 0.8671]], "relaxed_in": "r²SCAN", "starting_structure": "a calculated one from the Open Quantum Materials Database"}, "ground_state": {"method": "r²SCAN", "program": "dft", "energy_above_hull_meV_per_atom": 72, "magnetic_order": "none"}, "notes_on_the_results": {"notes": ["The plasma frequency is 5.26 eV in the ab plane and 4.34 along c, with a root mean square of 4.97. On their own k-mesh, these sums have 0.60 states per eV and atom at the Fermi level.", "The resistivity times λ is 11.0 × 10⁻¹⁶ Ω m² in the ab plane and 17.2 along c, with a harmonic mean of 12.5.", "The remaining notes are on the crystal's structure and ground state.", "Another structure of this formula, one from Alexandria in space group I4/mmm, lies 38 meV per atom below the crystal."]}, "run_times": {"this_property": ["r²SCAN single point with band energies (10 atoms, 200 k-points, bands at 50 k-points): 33 s on 4 vCPUs (Intel Xeon).", "r²SCAN single point with band energies, 9 runs (10 atoms, 200 k-points): from 14 s to 41 s (both of those: bands at 320 k-points) on 16 vCPUs, summing to 3.9 min.", "BoltzTraP2, band interpolation and Boltzmann transport, 5 runs (10 atoms, 7 bands): from 5 s (50 irreducible k-points) to 21 s (1,560 irreducible k-points) on 4 vCPUs (AMD EPYC), summing to 46 s.", "Together these used 67 vCPU-minutes."]}}